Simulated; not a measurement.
{"formula": "Sr3Ir4Ga4", "space_group": "I-43m", "property": "dilute substitutional solute", "of": {"solute": "In"}, "method": {"name": "r²SCAN supercell, relaxed in a fixed cell and corrected for its strain", "program": "dft", "known_error": "In pure non-magnetic metals, plain r²SCAN missed 22 measured heats of solution by 0.13 eV on average and up to 0.5, 32 changes of volume by 0.6 Å³ and up to 3.8, with transition metals' the worst, and 18 bindings with a vacancy by 0.07 eV and up to 0.2, and all three heats at saturation were 0.3 to 0.7 eV too high; no compound was checked."}, "notes": ["One atom of In took the place of one of Ga or Ir or Sr in a supercell of 55 atoms that repeats every 11.0 Å, and the atoms were relaxed in the fixed cell. Each of three unlike sites was calculated.", "The values leave out spin–orbit coupling."], "values": {"replaces": "Ga", "heat_of_solution_from_its_element_eV": -0.41, "chemical_potential_of_the_replaced_atom_for_that_heat_from_its_element_eV": -1.1, "heat_of_solution_at_saturation_eV": 0.44, "change_of_volume_Å3_per_solute_atom": 9.3}, "structure": {"cell": {"a": 7.75}, "sites": [["Sr", "6b", 0, 0.5, 0.5], ["Ir", "8c", 0.1279, 0.1279, 0.1279], ["Ga", "8c", 0.3086, 0.3086, 0.3086]], "relaxed_in": "r²SCAN", "starting_structure": "a calculated one from the Materials Project"}, "ground_state": {"method": "r²SCAN", "program": "dft", "energy_above_hull_meV_per_atom": 6, "magnetic_order": "none"}, "notes_on_the_results": {"notes": ["Its heat of solution on Ga is −0.41 eV, counted from tetragonal In (space group I4/mmm), so dissolving it gives off heat. That is for the growth of the host that favours the solute most, with a chemical potential, counted from the element at 0 K, of −1.10 eV for Ga, in equilibrium with solid SrIrGa from OQMD and solid SrIr (structure by analogy). The heat would be −0.08 eV on Ir and 1.03 eV on Sr, in the growth that favours each. So those differences needn't be site preferences. The In prefers the site of Ga to that of Ir by 0.67 eV where the host is grown poorest in Ga, and the site of Ir to that of Ga by under 0.01 eV where it is poorest in Ir or Sr. At saturation the heat on Ga is 0.44 eV, with chemical potentials, counted from the elements at 0 K, of −0.85 eV for In and −1.10 eV for Ga, in equilibrium with solid SrIr₂Ga₂ (structure by analogy), solid SrIrGa from OQMD, solid SrIn from the Materials Project and solid SrIr (structure by analogy). That heat depends on how stable solid SrIr₂Ga₂, solid SrIrGa and solid SrIr really are, for which only a predicted structure was used. The higher the heat at saturation, the less dissolves.", "With the In on Ga, relaxing moves the nearest atoms: 4 Ir by 0.11 Å outwards on average. The In ends 0.05 Å off the site, and as nearest neighbours has 4 Ir at 2.54 to 2.70 Å. By the cell's stress and the host's bulk modulus, each atom of In would swell the crystal by 9.3 Å³, or 44% of a mean atom's volume. For the fixed cell's strain, 0.02 eV has been taken off its energy there. This state has no moments, and no run started with one on the solute.", "On Ir the In would change the volume by +12.9 Å³, and has 4 Ga at 2.59 to 2.78 Å and 3 Ir at 2.81 Å. On Sr it would change the volume by −7.4 Å³, and has 4 Ir at 3.03 to 3.07 Å, 8 Ga at 3.09 to 3.85 Å and 4 Sr at 3.66 Å.", "No site between the atoms was calculated. Each cell was relaxed again after the In had been pushed 0.3 Å off its place, so that no symmetry could hold it. That gained no more than 0.02 eV. A lower form may still have been missed. Zero-point motion and the entropy of vibrations are left out."]}, "run_times": {"this_property": ["Choice of a supercell: 2 s on 16 vCPUs (AMD EPYC).", "r²SCAN single point, 9 runs: from 47 s (11 atoms, 810 k-points) to 4.3 min (55 atoms, 162 k-points) on 16 vCPUs (AMD EPYC), summing to 18 min.", "r²SCAN relaxation in a fixed cell, 9 runs (55 atoms, 16 k-points): from 40 s (4 steps) to 81 s (5 steps) on 16 vCPUs (AMD EPYC), summing to 8.7 min.", "Together these used 7.2 vCPU-hours.", "Its runs, timed or not, include those on the perfect crystal, but not any shared ones behind its elements' energies and its competing phases."]}}